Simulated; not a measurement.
{"formula": "ZnS2O6Cl2", "space_group": "P-3", "property": "band gap", "method": {"name": "HSE06, without phonons or spin–orbit coupling, but for the values that name the coupling", "program": "dft"}, "notes": ["HSE06's band edges were sought on its k-mesh, at points where the ground state's bands lie at or near their edges, and where its own levels pointed to a narrower gap. So a place that symmetry doesn't fix is usually taken from those bands, and is only rough.", "Coordinates of k are in the reciprocal axes of the conventional cell."], "structure": {"cell": {"a": 4.882, "c": 9.57}, "sites": [["Zn", "1a", 0, 0, 0], ["S", "2d", "1/3", "2/3", 0.166], ["Cl", "2d", "1/3", "2/3", 0.3777], ["O", "6g", 0.0586, 0.3668, 0.1278]], "relaxed_in": "r²SCAN+rVV10", "starting_structure": "a guess, made by putting other elements into another crystal's structure, and relaxing or resizing it with learned potentials"}, "values": {"band_gap_eV": 6.14, "gap_type": "indirect", "valence_top_at": "M", "conduction_bottom_at": "Γ", "least_direct_gap_eV": 6.29, "least_direct_gap_at": "near k = (0.04, 0, 0.13)", "band_gap_with_spin_orbit_eV": 6.14}, "ground_state": {"method": "r²SCAN+rVV10", "program": "dft", "energy_above_hull_meV_per_atom": 0, "band_gap_eV": 4.78, "magnetic_order": "none"}, "notes_on_the_results": {"notes": ["Spin–orbit coupling doesn't change the gap in r²SCAN on this structure, and so is taken not to change HSE06's."], "on_the_method": {"known_error": "In our tests on 19 crystals other than halides to which it gave over 6 eV, HSE06 missed the measured gap, mostly an edge of absorption, by 0.65 eV on average, and was usually too narrow."}}, "run_times": {"this_property": ["HSE06 single point with band energies (11 atoms, 32 k-points, bands at 1 k-point): 13 s on 16 vCPUs (AMD EPYC).", "r²SCAN single point, 2 runs (11 atoms): 6 s (75 k-points) and 11 s (243 k-points) on 4 vCPUs (AMD EPYC).", "r²SCAN single point with band energies, 3 runs (11 atoms, 75 k-points): from 7 s (bands at 17 k-points) to 11 s (bands at 71 k-points) on 4 vCPUs (AMD EPYC), summing to 25 s.", "r²SCAN+SOC single point with band energies (11 atoms, 75 k-points, with a search for the band edges over many further k-points): 6 s on 16 vCPUs (AMD EPYC).", "Together these used 7.9 vCPU-minutes.", "Of these, the runs added for a study of the band edges with spin–orbit coupling (methods run: r²SCAN, r²SCAN+SOC) used 4.4 vCPU-minutes.", "A calculation may also rest on runs that weren't added for it."]}}